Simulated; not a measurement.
{"formula": "NaNi2IO6", "space_group": "R3", "property": "orbital make-up of the electronic states", "method": {"name": "r²SCAN+U (U = 2.4 eV on Ni), with Löwdin's projections of the states", "program": "our DFT code", "known_error": "In our tests on eleven compounds of Cr to Ni, VASP's U, which acts on other orbitals than our DFT code's, gave the d states 1 to 9 points more of the valence edge, in one made the lowest empty state another band's, and moved the d states' centre up by up to 0.4 eV and the anion's p down by up to 0.6 in the five where those were compared, while another choice of orbitals often changes a share by 10 to 60% of itself."}, "notes": ["Our DFT code projects the states on free atoms' orbitals, made orthogonal by Löwdin's method, and our own script averages over energy, so counts and shares are approximate.", "A shell's centre is the mean energy of the middle 80% of its filled states, over all its element's atoms, and its marks are the means around their 10% and 90% points. Its count includes its share of the bonds, so a formally empty shell has one too.", "What a shell has below the lowest energy that is counted, as in the 2s bands of N, O and F, is left out, so its count can be short.", "Energies are from the valence-band top, and states are counted down to −12 eV. A shell may have gaps between its marks, so its centre is a mean and needn't be a level. Weight in a distant band can pull a mark far out, and the centre too.", "The U lowers the filled states of the shell that it acts on and raises the empty ones, so these figures depend on its size.", "The shares of the highest filled and the lowest empty state are means over any states that are degenerate with them. Those within 0.3 eV can differ, since a flatter band nearby can outweigh that state.", "These states are calculated without spin–orbit coupling, which would split I 5p.", "The remaining notes are on the crystal's structure and ground state.", "In our tests on oxides of divalent Mn or Ni, the gap in r²SCAN with a U was mostly too narrow, by up to 1.8 eV.", "r²SCAN+U can choose the wrong magnetic order, or give one to a crystal that really has none."], "caution": "Some of these results are doubtful; see the notes after them.", "values": {"filled_shells": {"Ni 3d": {"electrons_per_atom": 8.2, "centre_eV": -2.61, "lower_mark_eV": -5.0, "upper_mark_eV": -0.7}, "I 5p": {"electrons_per_atom": 1.4, "centre_eV": -6.6, "lower_mark_eV": -7.0, "upper_mark_eV": -4.1}, "O 2p": {"electrons_per_atom": 5.1, "centre_eV": -2.93, "lower_mark_eV": -6.3, "upper_mark_eV": -0.6}}, "shares_within_0.3_eV_of_the_valence_band_top_percent": {"O 2p": 71, "Ni 3d": 27, "the rest": 2}, "shares_within_0.3_eV_of_the_conduction_band_bottom_percent": {"O 2p": 41, "Ni 3d": 3, "I 5p": 2, "the rest": 54}, "shares_of_the_highest_filled_state_percent": {"O 2p": 72, "Ni 3d": 26, "the rest": 2}, "shares_of_the_lowest_empty_state_percent": {"O 2p": 36, "Ni 3d": 2, "I 5p": 2, "the rest": 59}}, "structure": {"cell": {"a": 5.193, "c": 14.294}, "sites": [["Na", "3a", 0, 0, 0], ["Ni", "3a", 0, 0, 0.2016], ["Ni", "3a", 0, 0, 0.7139], ["I", "3a", 0, 0, 0.5183], ["O", "9b", 0.0258, 0.3496, 0.1163], ["O", "9b", 0.0689, 0.6993, 0.2688]], "relaxed_in": "r²SCAN+U (U = 2.4 eV on Ni)", "starting_structure": "a calculated one from the Alexandria database"}, "ground_state": {"method": "r²SCAN+U", "program": "our DFT code", "energy_above_hull_meV_per_atom": 0, "magnetic_order": "ferrimagnetic"}, "notes_on_the_results": {"notes": ["The rest of the states lies in shells that aren't named, such as most elements' outer s, or in no orbital, as between the atoms. At the conduction-band bottom it is so large that the named shells are a poor description. Most metals' empty p shells aren't projected on, so their neighbours' counts and shares take in part of that weight.", "The remaining notes are on the crystal's structure and ground state.", "Its opposed Ni moments are equal, as in an antiferromagnet, and it counts as ferrimagnetic only because no symmetry relates their sites."]}, "run_times": {"this_property": ["Our DFT code, r²SCAN+U single point with density of states (10 atoms, 6×6×6 k-mesh, 13×13×13 k-mesh for the density of states, spin-polarised): 88 s on 16 vCPUs (Intel Xeon)."]}}